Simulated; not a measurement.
{"formula": "SrMgV(PO4)2", "space_group": "P-1", "property": "band gap and magnetic moments under pressure", "method": {"name": "r²SCAN+U (U = 1 eV on V), from cells of slightly less and more volume with the shape and atoms relaxed, at 0 K", "program": "dft", "known_error": "In our tests of r²SCAN on nine mostly stiff crystals without moments, the gap's dE/d ln V was on average 1.0 eV from the measured one and its dE/dP 7 meV per GPa, though a soft crystal's error per GPa can be many times that, and those tests say nothing of a magnet's slopes."}, "notes": ["The remaining notes are on the crystal's structure and ground state.", "In our tests on oxides, the gap in r²SCAN with a U missed measured ones by 0.5 eV on average, and was about as often too wide as too narrow.", "r²SCAN+U can choose the wrong magnetic order, or give one to a crystal that really has none."], "caution": "Some of these results are doubtful; see the notes after them.", "structure": {"cell": {"a": 5.507, "b": 6.86, "c": 9.312, "alpha": 111.23, "beta": 101.26, "gamma": 97.72}, "sites": [["Sr", "2i", 0.2585, 0.2999, 0.053], ["Mg", "2i", 0.0037, 0.1062, 0.3403], ["V", "2i", 0.3591, 0.6426, 0.4393], ["P", "2i", 0.1556, 0.4753, 0.6992], ["P", "2i", 0.385, 0.9236, 0.237], ["O", "2i", 0.0023, 0.2491, 0.5732], ["O", "2i", 0.0395, 0.3778, 0.3007], ["O", "2i", 0.1644, 0.9527, 0.1205], ["O", "2i", 0.2532, 0.4892, 0.8664], ["O", "2i", 0.3326, 0.6955, 0.2299], ["O", "2i", 0.3547, 0.0237, 0.7946], ["O", "2i", 0.3691, 0.0845, 0.4011], ["O", "2i", 0.3791, 0.5518, 0.6394]], "relaxed_in": "r²SCAN+U (U = 1 eV on V)", "starting_structure": "a calculated one from the Materials Project"}, "values": {"gap_slope_with_pressure_meV_per_GPa": null, "gap_slope_with_log_volume_eV": null, "least_direct_gap_slope_with_log_volume_eV": -1.46, "log_moment_slope_with_log_volume": 0.08, "hydrostatic_bulk_modulus_GPa": 74.1}, "ground_state": {"method": "r²SCAN+U", "program": "dft", "energy_above_hull_meV_per_atom": 18, "band_gap_eV": 2.86, "magnetic_order": "antiferromagnetic"}, "notes_on_the_results": {"notes": ["With 2% less and more volume (steps of 0.02 in ln V), and the shape and atoms relaxed, in the same magnetic order, the pressure changes by +1.52 and −1.44 GPa, which is a bulk modulus of 74.1 GPa. Each 1% of volume changes a by 0.13%, b by 0.76% and c by 0.25%, and the angles too.", "The r²SCAN+U gap changes by +21 meV when squeezed and by −29 meV when stretched. Those make no single slope. The squeezed side alone gives a dE/d ln V of −1.06 eV and the stretched side −1.47, and neither counts as a result.", "The least direct gap changes by +25 meV when squeezed and by −33 meV when stretched, so its dE/d ln V is −1.46 eV and its dE/dP is 19.7 meV per GPa.", "The integral of the spin density's size, which is 0.23 μB per atom, changes by −0.17% when squeezed and by +0.17% when stretched, so d ln m/d ln V is 0.08."]}, "run_times": {"this_property": ["r²SCAN+U relaxation in a fixed cell, 11 runs (52 atoms, 72 k-points, spin-polarised): from 78 s (1 step) to 3.1 min (5 steps) on 16 vCPUs, summing to 23 min.", "r²SCAN+U single point with band energies, 3 runs (52 atoms, 72 k-points, spin-polarised): from 65 s (bands at 36 k-points) to 77 s (bands at 49 k-points) on 16 vCPUs (AMD EPYC), summing to 3.6 min.", "Together these used 7.2 vCPU-hours."]}}